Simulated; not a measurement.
{"formula": "LaMgIr", "space_group": "Pnma", "property": "Bader charges", "method": {"name": "r²SCAN, with Bader's analysis of the density", "program": "our DFT code", "known_error": "In our tests on over 100 crystals, our DFT code's and VASP's mean charges of an element differed by 0.01 e in the median, and by about 0.3 e at most, in perchlorates, where our DFT code's match a calculation with all the electrons."}, "notes": ["A Bader charge is not an oxidation state: in a salt it's usually smaller, and in an alloy it also counts how the atoms share the space.", "Our own script averages the atoms' charges, and gives any maximum of the density on a bond between two like atoms of a non-metal or metalloid to those atoms.", "Electrons between the atoms, as in an electride, count as an atom's unless the density has a maximum there.", "The values leave out spin–orbit coupling."], "values": {"mean_charges_e": {"La": 1.33, "Mg": 1.44, "Ir": -2.77}, "mean_basin_volumes_Å3": {"La": 22.4, "Mg": 7.1, "Ir": 37.6}}, "structure": {"cell": {"a": 7.289, "b": 4.203, "c": 8.774}, "sites": [["La", "4c", 0.0345, 0.25, 0.1797], ["Mg", "4c", 0.132, 0.25, 0.556], ["Ir", "4c", 0.2556, 0.25, 0.8712]], "relaxed_in": "r²SCAN", "starting_structure": "a calculated one from the Open Quantum Materials Database"}, "ground_state": {"method": "r²SCAN", "program": "our DFT code", "energy_above_hull_meV_per_atom": 0, "magnetic_order": "none"}, "run_times": {"this_property": ["Our DFT code, r²SCAN single point with Bader charges (12 atoms, 320 k-points): 56 s on 4 vCPUs (AMD EPYC)."]}}